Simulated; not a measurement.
{"formula": "Ag3SnF7", "space_group": "Cm", "property": "Raman spectrum", "method": {"name": "harmonic modes at Γ, from force constants, Born charges and Raman tensors by perturbation theory in r²SCAN, with Placzek's formula for a powder's areas at 532 nm and 300 K, off resonance", "program": "The DFT code, with our own scripts for the modes, their symmetries and their areas", "known_error": "In our tests on 40 insulators, half of 110 measured Raman lines were met within 1.4%, and nine in ten within 7%; the line of largest area was the one that is measured strongest in 8 of 10 crystals (whose spectra we took from memory), and no efficiency was set against a measured one."}, "notes": ["Strongest means of largest area. Widths aren't calculated, and a narrow line may stand taller.", "Only a few kinds of bond are examined in naming a mode's motion, so it may also stretch others.", "Stability away from Γ wasn't calculated.", "The values leave out spin–orbit coupling.", "The remaining notes are on the crystal's structure and ground state.", "r²SCAN puts Cu's and Ag's filled d levels too high, so such a compound's gap is typically 1 to 2 eV too narrow, and can close.", "With spin–orbit coupling a gap in r²SCAN is usually too narrow, so it needn't be nearer the real one than the gap without."], "caution": "Some of these results are doubtful; see the notes after them.", "values": {"lines_allowed_by_symmetry": 30, "strongest_line_cm-1": 530, "strongest_line_percent_of_area": 66, "strongest_line_efficiency_1e-9_per_cm_per_sr": 240, "total_efficiency_1e-9_per_cm_per_sr": 370, "lines": [{"frequency_cm-1": 43, "symmetry": "A″", "area_percent_of_strongest": null, "kinetic_energy_and_motion": "F 74%, Ag 21%"}, {"frequency_cm-1": 61, "symmetry": "A″", "area_percent_of_strongest": "<1", "kinetic_energy_and_motion": "Ag 90%"}, {"frequency_cm-1": 62, "symmetry": "A′", "area_percent_of_strongest": 4, "kinetic_energy_and_motion": "Ag 82%, F 18%"}, {"frequency_cm-1": 69, "symmetry": "A″", "area_percent_of_strongest": 1, "kinetic_energy_and_motion": "F 78%, Ag 22%; turns SnF₇ groups"}, {"frequency_cm-1": 69, "symmetry": "A′", "area_percent_of_strongest": 3, "kinetic_energy_and_motion": "Ag 57%, F 42%"}, {"frequency_cm-1": 77, "symmetry": "A′", "area_percent_of_strongest": 2, "kinetic_energy_and_motion": "Ag 53%, F 40%"}, {"frequency_cm-1": 82, "symmetry": "A″", "area_percent_of_strongest": 2, "kinetic_energy_and_motion": "Ag 90%"}, {"frequency_cm-1": 97, "symmetry": "A′", "area_percent_of_strongest": 4, "kinetic_energy_and_motion": "Ag 58%, F 32%"}, {"frequency_cm-1": 105, "symmetry": "A′", "area_percent_of_strongest": "<1", "kinetic_energy_and_motion": "Ag 61%, F 39%"}, {"frequency_cm-1": 114, "symmetry": "A″", "area_percent_of_strongest": "<1", "kinetic_energy_and_motion": "Ag 88%"}, {"frequency_cm-1": 129, "symmetry": "A′", "area_percent_of_strongest": "<1", "kinetic_energy_and_motion": "F 62%, Ag 27%"}, {"frequency_cm-1": 140, "symmetry": "A″", "area_percent_of_strongest": 1, "kinetic_energy_and_motion": "F 80%; bends SnF₇ groups"}, {"frequency_cm-1": 148, "symmetry": "A′", "area_percent_of_strongest": "<1", "kinetic_energy_and_motion": "Ag 39%, F 31%, Sn 30%"}, {"frequency_cm-1": 152, "symmetry": "A″", "area_percent_of_strongest": "<1", "kinetic_energy_and_motion": "F 70%, Ag 19%; stretches Ag–F"}, {"frequency_cm-1": 193, "symmetry": "A′", "area_percent_of_strongest": 4, "kinetic_energy_and_motion": "F 96%; bends SnF₇ groups"}, {"frequency_cm-1": 226, "symmetry": "A″", "area_percent_of_strongest": 2, "kinetic_energy_and_motion": "F 94%; bends SnF₇ groups"}, {"frequency_cm-1": 230, "symmetry": "A′", "area_percent_of_strongest": 4, "kinetic_energy_and_motion": "F 86%; bends SnF₇ groups"}, {"frequency_cm-1": 254, "symmetry": "A′", "area_percent_of_strongest": 2, "kinetic_energy_and_motion": "F 65%, Sn 31%; bends SnF₇ groups"}, {"frequency_cm-1": 265, "symmetry": "A″", "area_percent_of_strongest": "<1", "kinetic_energy_and_motion": "F 66%, Sn 33%; bends SnF₇ groups"}, {"frequency_cm-1": 267, "symmetry": "A″", "area_percent_of_strongest": 5, "kinetic_energy_and_motion": "F 99%; bends SnF₇ groups"}, {"frequency_cm-1": 273, "symmetry": "A′", "area_percent_of_strongest": 1, "kinetic_energy_and_motion": "F 75%, Sn 23%; bends SnF₇ groups"}, {"frequency_cm-1": 298, "symmetry": "A′", "area_percent_of_strongest": 2, "kinetic_energy_and_motion": "F 98%; stretches Sn–F antisymmetrically"}, {"frequency_cm-1": 346, "symmetry": "A″", "area_percent_of_strongest": "<1", "kinetic_energy_and_motion": "F 98%; stretches Sn–F antisymmetrically"}, {"frequency_cm-1": 374, "symmetry": "A′", "area_percent_of_strongest": "<1", "kinetic_energy_and_motion": "F 98%; bends SnF₇ groups"}, {"frequency_cm-1": 417, "symmetry": "A″", "area_percent_of_strongest": "<1", "kinetic_energy_and_motion": "F 99%; bends SnF₇ groups"}, {"frequency_cm-1": 426, "symmetry": "A′", "area_percent_of_strongest": "<1", "kinetic_energy_and_motion": "F 99%; stretches Sn–F antisymmetrically"}, {"frequency_cm-1": 450, "symmetry": "A′", "area_percent_of_strongest": 2, "kinetic_energy_and_motion": "F 93%; stretches Sn–F antisymmetrically"}, {"frequency_cm-1": 454, "symmetry": "A″", "area_percent_of_strongest": "<1", "kinetic_energy_and_motion": "F 89%; stretches Sn–F antisymmetrically"}, {"frequency_cm-1": 530, "symmetry": "A′", "area_percent_of_strongest": 100, "kinetic_energy_and_motion": "F 99%; stretches Sn–F symmetrically"}, {"frequency_cm-1": 538, "symmetry": "A′", "area_percent_of_strongest": 6, "kinetic_energy_and_motion": "F 80%, Sn 20%; stretches Sn–F antisymmetrically"}], "optical_modes_by_where_symmetry_allows_them": {"Raman and infrared": "17A′ + 13A″"}, "mean_electronic_permittivity": 2.91}, "structure": {"cell": {"a": 7.939, "b": 7.881, "c": 5.92, "beta": 121.99}, "sites": [["Ag", "2a", 0, 0, 0], ["Ag", "4b", 0.0093, 0.2472, 0.3947], ["Sn", "2a", 0.4781, 0, 0.8682], ["F", "2a", 0.2142, 0, 0.4928], ["F", "2a", 0.3209, 0, 0.038], ["F", "2a", 0.637, 0, 0.6998], ["F", "4b", 0.178, 0.3436, 0.1707], ["F", "4b", 0.4046, 0.2462, 0.734]], "relaxed_in": "r²SCAN", "starting_structure": "a calculated one from the Alexandria database"}, "ground_state": {"method": "r²SCAN", "program": "dft", "energy_above_hull_meV_per_atom": 30, "magnetic_order": "none"}, "notes_on_the_results": {"notes": ["Its lines under 50 cm⁻¹ aren't counted among the strongest, in the shares or in the efficiencies. They lie close to the laser's own line, and their areas go nearly as the inverse square of an unsure frequency. As calculated, and in percent of the strongest line above 50 cm⁻¹, the area is 1 at 43 cm⁻¹.", "In the vibration at 530 cm⁻¹, with the largest move of an atom taken as 0.1 Å, the first-order changes of length include +0.04 to +0.11 Å for Sn–F (1.97 to 2.10 Å long, and changing most at 1.98) and −0.06 to −0.01 Å for Ag–F (2.34 to 2.70 Å long, and changing most at 2.44).", "For the three strongest lines above 50 cm⁻¹, the sites with at least 15% of the kinetic energy are: F3 (37%), F5 (21%) and F4 (19%) in the A′ line at 530 cm⁻¹; F2 (53%), F3 (25%) and Sn (20%) in the A′ line at 538 cm⁻¹; F3 (44%) and F5 (40%) in the A″ line at 267 cm⁻¹. An element's sites are numbered in the structure's order.", "With a least direct gap of only 1.47 eV in r²SCAN, the Raman strengths are rough, and in our test a gap of 1.2 eV gave ZnO the wrong strongest line. They grow fast as a gap narrows, so any error in the gap shows in them, and a laser of 2.33 eV that is near the real gap, or above it, gives other strengths, by resonance.", "Polar modes are given at their transverse frequencies, with only the Raman area that is scattered within about 15 cm⁻¹ of those. Their longitudinal and oblique waves scatter at other frequencies, up to 571 cm⁻¹, and are left out of the lines, the total and the shares."]}, "run_times": {"this_property": ["r²SCAN DFPT Γ-point phonons, permittivity and Born charges with their ground state (11 atoms, 144 k-points, further k-points of its own for the field's response): 77 s on 16 vCPUs (AMD EPYC).", "r²SCAN DFPT Raman tensors and χ⁽²⁾ with their ground state (11 atoms, 4×4×4 k-mesh, 6×6×6 k-mesh for the density and further k-points of its own for the field's response): 3.3 min on 16 vCPUs (AMD EPYC).", "Together these used 74 vCPU-minutes."]}}